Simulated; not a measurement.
{"formula": "Ca3Pu2TaN6", "space_group": "C2/m", "property": "Bader charges", "method": {"name": "r²SCAN, with Bader's analysis of the density", "program": "our DFT code", "known_error": "In our tests on over 100 crystals, our DFT code's and VASP's mean charges of an element differed by 0.01 e in the median, and by about 0.3 e at most, in perchlorates, where our DFT code's match a calculation with all the electrons."}, "notes": ["A Bader charge is not an oxidation state: in a salt it's usually smaller, and in an alloy it also counts how the atoms share the space.", "Our own script averages the atoms' charges, and gives any maximum of the density on a bond between two like atoms of a non-metal or metalloid to those atoms.", "Electrons between the atoms, as in an electride, count as an atom's unless the density has a maximum there.", "The values leave out spin–orbit coupling.", "The remaining notes are on the crystal's structure and ground state.", "A partly filled 5f shell has several states in r²SCAN, and a calculation can end in one that is up to 0.1 eV per atom above the lowest, with another gap and another ranking of the magnetic orders. In our tests, r²SCAN's volumes for metals with moments on plutonium ran from 6% too small to 10% too large.", "The ground state's moments on plutonium are the spins alone, without the orbital moments that spin–orbit coupling brings. The real moments on plutonium, and their order, may be quite different, and in many such metals they vanish.", "DFT can miss strong correlation in the 5f bands of plutonium, so the real states at the Fermi level may be quite different.", "r²SCAN can give a metal moments that are too large, or that the real one lacks, and can choose the wrong order."], "values": {"mean_charges_e": {"Ca": 1.43, "Pu": 1.89, "Ta": 2.47, "N": -1.76}, "mean_basin_volumes_Å3": {"Ca": 12.1, "Pu": 16.9, "Ta": 10.7, "N": 14.7}}, "structure": {"cell": {"a": 5.912, "b": 10.2, "c": 5.93, "beta": 109.05}, "sites": [["Ca", "2a", 0, 0, 0], ["Ca", "4g", 0, 0.3373, 0], ["Pu", "4h", 0, 0.166, 0.5], ["Ta", "2d", 0, 0.5, 0.5], ["N", "4i", 0.2686, 0, 0.717], ["N", "8j", 0.2261, 0.346, 0.7146]], "relaxed_in": "r²SCAN", "starting_structure": "a calculated one from the Alexandria database"}, "ground_state": {"method": "r²SCAN", "program": "our DFT code", "energy_above_hull_meV_per_atom": 19, "magnetic_order": "ferromagnetic"}, "run_times": {"this_property": ["Our DFT code, r²SCAN single point with Bader charges (12 atoms, 640 k-points, spin-polarised): 5.0 min on 16 vCPUs (Intel Xeon)."]}}